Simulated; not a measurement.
{"formula": "GdNi2As2", "space_group": "I4/mmm", "property": "relaxed structure and formation energy", "method": {"name": "r²SCAN", "program": "dft", "known_error": "On compounds other than oxides and halides in our tests, it missed measured formation enthalpies by 0.06 eV per atom and volumes by 1.6% on average. Its competing phases and elements may have used any of our builds. Put on one zero, their energies agreed within 0.13 meV per atom in nine of ten, but about one magnetic run in fifty ended in another state."}, "notes": ["A learned potential took the relaxation's first steps, and DFT finished it. No distortion of lower symmetry was looked for, except any that an order of spins or orbitals brings, so the crystal may be unstable against one.", "The hull is built from a list of measured and predicted phases of these elements, in the same method. Most of those were relaxed by a learned potential and then loosely by DFT, which in a few left the potential's cell as it was.", "In our tests the cohesive energies of 22 transition metals missed by 0.4 eV per atom on average, and a compound carries its elements' errors in proportion.", "The states at the Fermi level are averaged over about 0.1 eV.", "A real form can lie above another if it is made at high pressure or temperature. DFT can also misrank two forms, as r²SCAN puts rutile above anatase, and hcp Co above bcc.", "r²SCAN can choose the wrong magnetic order in a metal."], "structure": {"cell": {"a": 4.035, "c": 9.872}, "sites": [["Gd", "2a", 0, 0, 0], ["Ni", "4d", 0, 0.5, 0.25], ["As", "4e", 0, 0, 0.3694]], "relaxed_in": "r²SCAN", "before_relaxation": {"source": "a calculated one from the Materials Project", "space_group": "I4/mmm", "cell": {"a": 4.031, "c": 9.905}, "sites": [["Gd", "2a", 0, 0, 0], ["Ni", "4d", 0, 0.5, 0.25], ["As", "4e", 0, 0, 0.3694]]}}, "values": {"formation_energy_eV_per_atom": -0.822, "energy_above_hull_meV_per_atom": 44, "cohesive_energy_eV_per_atom": 4.64, "band_gap_eV": 0.0, "states_at_fermi_level_per_eV_per_atom": 0.34, "unenhanced_sommerfeld_coefficient_mJ_per_K2_per_mol_of_atoms": 0.81, "density_g_per_cm3": 8.77, "volume_Å3_per_atom": 16.07, "magnetic_order": "antiferromagnetic", "kind_of_order_is_decided_in_this_method": true, "net_moment_μB_per_formula_unit": 0.0, "dimensions_of_bonding": 3, "is_polar": false, "nearest_neighbours_Å": {"Ni–As": 2.34, "Gd–As": 3.13}, "neighbours": {"Gd": "8 As at 3.13 Å and 8 Ni at 3.19 Å [2 more As at 3.65 Å]", "Ni": "4 As at 2.34 Å, 4 Ni at 2.85 Å and 4 Gd at 3.19 Å [NiAs₄ tetrahedron, angles 105 to 119°]", "As": "4 Ni at 2.34 Å, 1 As at 2.58 Å and 4 Gd at 3.13 Å"}, "lowest_mixture_of_other_formulas": [{"formula": "Gd6Ni20As13", "space_group": "P-6", "share_of_atoms": 0.47, "formation_energy_eV_per_atom": -0.715, "structure_is_by_analogy": true}, {"formula": "Ni11As8", "space_group": "P4_12_12", "share_of_atoms": 0.275, "formation_energy_eV_per_atom": -0.309, "structure_is_from": "the Materials Project"}, {"formula": "GdAs", "space_group": "Fm-3m", "share_of_atoms": 0.255, "formation_energy_eV_per_atom": -1.746, "structure_is_from": "the Materials Project"}], "energy_above_that_mixture_meV_per_atom": 44}, "notes_on_the_results": {"notes": ["Through its 8 As, Gd shares faces with 4 Gd, edges with 4 Gd and 8 Ni, and corners with 16 Ni. Through its 4 As, Ni shares edges with 4 Gd and 4 Ni, and corners with 8 Gd and 4 Ni (Ni–As–Ni 119°).", "The formation energy is relative to ferromagnetic hcp Gd, ferromagnetic fcc Ni and black As (not its usual form).", "Another structure of this formula, one built by analogy with a form of SmNi₂As₂, in space group P4/nmm, lies 24 meV per atom below the crystal. That structure has a formation energy of −0.847 eV per atom and 16.1 Å³ per atom, and is listed with 10 atoms in its primitive cell. On its own mesh of k-points, that structure's gap is zero in r²SCAN (a full calculation may find another magnetic order, and a gap that differs by about 1 eV).", "The relaxed crystal is itself among the listed phases, one from the Materials Project, and the Materials Project or the COD lists a sample in its space group."]}, "run_times": {"relaxation_and_ground_state": ["r²SCAN single point, 6 runs (spin-polarised): from 8 s (5 atoms, 576 k-points, light settings) to 19 s (10 atoms, 288 k-points, light settings) on 4 vCPUs (AMD EPYC), summing to 83 s.", "r²SCAN single point, 2 runs (10 atoms, spin-polarised): 16 s (288 k-points, light settings) and 24 s (576 k-points) on 16 vCPUs (AMD EPYC).", "r²SCAN relaxation (5 atoms, 512 k-points, spin-polarised, 5 steps): 24 s on 4 vCPUs (AMD EPYC).", "r²SCAN relaxation (10 atoms, 576 k-points, spin-polarised, 4 steps): 28 s on 16 vCPUs (AMD EPYC).", "r²SCAN single point with band energies (10 atoms, 576 k-points, bands at 424 k-points, spin-polarised): 44 s on 16 vCPUs (AMD EPYC).", "Together these used 37 vCPU-minutes."]}}